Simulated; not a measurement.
{"formula": "Li3CuH4", "space_group": "Pmn2_1", "property": "orbital make-up of the electronic states", "method": {"name": "r²SCAN, with Löwdin's projections of the states", "program": "our DFT code", "known_error": "In our tests on 61 crystals, our DFT code and VASP agreed within 0.05 eV on a centre and 1 point on a share nine times in ten, but another choice of orbitals often changes a share by 10 to 60% of itself, and typically moves a centre by 0.1 eV, or by 0.3 for an early metal's d and 0.7 for a metal's p."}, "notes": ["Our DFT code projects the states on free atoms' orbitals, made orthogonal by Löwdin's method, and our own script averages over energy, so counts and shares are approximate.", "A shell's centre is the mean energy of the middle 80% of its filled states, over all its element's atoms, and its marks are the means around their 10% and 90% points. Its count includes its share of the bonds, so a formally empty shell has one too.", "Energies are from the valence-band top, and states are counted down to −12 eV. A shell may have gaps between its marks, so its centre is a mean and needn't be a level. Weight in a distant band can pull a mark far out, and the centre too.", "The shares of the highest filled and the lowest empty state are means over any states that are degenerate with them. Those within 0.3 eV can differ, since a flatter band nearby can outweigh that state.", "The remaining notes are on the crystal's structure and ground state.", "The gap in r²SCAN is typically 20 to 30% too narrow, by our tests."], "caution": "Some of these results are doubtful; see the notes after them.", "structure": {"cell": {"a": 5.96, "b": 5.168, "c": 4.689}, "sites": [["Li", "2a", 0, 0.1323, 0], ["Li", "4b", 0.2472, 0.3246, 0.4985], ["Cu", "2a", 0, 0.8155, 0.4957], ["H", "2a", 0, 0.1203, 0.5896], ["H", "2a", 0, 0.8079, 0.15], ["H", "4b", 0.2318, 0.6768, 0.5951]], "relaxed_in": "r²SCAN", "starting_structure": "a calculated one from the Alexandria database"}, "values": {"filled_shells": {"Cu 3d": {"electrons_per_atom": 9.8, "centre_eV": -1.92, "lower_mark_eV": -4.1, "upper_mark_eV": -0.8}, "H 1s": {"electrons_per_atom": 1.5, "centre_eV": -3.77, "lower_mark_eV": -6.0, "upper_mark_eV": -0.7}}, "shares_within_0.3_eV_of_the_valence_band_top_percent": {"Cu 3d": 52, "H 1s": 43, "the rest": 5}, "shares_within_0.3_eV_of_the_conduction_band_bottom_percent": {"H 1s": 3, "Cu 3d": 2, "the rest": 96}, "shares_of_the_highest_filled_state_percent": {"Cu 3d": 51, "H 1s": 46, "the rest": 4}, "shares_of_the_lowest_empty_state_percent": {"Cu 3d": 1, "the rest": 98}}, "ground_state": {"method": "r²SCAN", "program": "our DFT code", "energy_above_hull_meV_per_atom": 3, "magnetic_order": "none"}, "notes_on_the_results": {"notes": ["The rest of the states lies in shells that aren't named, such as most elements' outer s, or in no orbital, as between the atoms. At the conduction-band bottom it is so large that the named shells are a poor description. Most metals' empty p shells aren't projected on, so their neighbours' counts and shares take in part of that weight."]}, "run_times": {"this_property": ["Our DFT code, r²SCAN single point with density of states (16 atoms, 150 k-points, 1,320-point k-mesh for the density of states): 17 s on 16 vCPUs (AMD EPYC)."]}}